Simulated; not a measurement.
{"formula": "C8H7CoN3O2S2", "space_group": "P-1", "property": "surface energy and band edges", "of": {"face": "(0 1 0)", "termination": "H (out of HN), with H at 0.12 Å, S at 0.29 Å, half a plane of C at 0.62 Å, H (out of CH2) at 0.86 Å, CHO (out of C3HO) at 1.83 Å, 2 C (out of C3HO) at 2.65 Å, N at 3.03 Å, CH (out of CH2) at 3.53 Å, half a plane of C at 3.82 Å, H at 3.94 Å, N (out of HN) at 4.56 Å and CS at 4.73 Å beneath it as cut"}, "method": {"name": "r²SCAN+rVV10 on a slab, with HSE06 for the band edges that are marked so", "program": "dft", "known_error": "Magnets with a gap are untested, and on ten faces of other crystals ionisation energies were on average 0.8 eV too low in r²SCAN and 0.4 eV off in HSE06, and up to 1.7 and 1.1 too low."}, "notes": ["The slab was started in the crystal's magnetic order, and no other was tried at the face.", "Layers, chains or molecules can stay where the learned potential left them, with forces under the limit, so the outer atoms' moves are unsure.", "The moments are sizes, for each element's outermost atoms, however deep those lie. Each is within a sphere whose radius is about 0.4 of its atom's shortest bond, so a change in that bond at the face changes the value by that alone.", "The cut isn't flat, but goes round some atoms.", "The cut breaks 2.9 Co–S (2.61 Å) bonds per nm², for the two new faces together.", "The slab's atoms weren't shaken in DFT, so any distortion that orders the orbitals at the face may have been missed. In our tests with a U on six faces whose ions have a choice of orbitals, shaking lowered two surface energies, by 12 and 23%.", "The slab is bare and stoichiometric. A learned potential (PET-OMat) chose its cut and starting positions, from which r²SCAN+rVV10 relaxed it, with its middle held. A reconstruction may have been missed.", "The remaining notes are on the crystal's structure and ground state.", "Without a U, the gap in r²SCAN+rVV10 of a compound with moments on an open d shell can be several times too narrow.", "r²SCAN+rVV10 can choose the wrong magnetic order, or give one to a crystal that really has none."], "caution": "Some of these results are doubtful; see the notes after them.", "values": {"surface_energy_J_per_m2": 0.22, "ionisation_energy_eV": 5.54, "electron_affinity_eV": 4.24, "ionisation_energy_hse06_eV": 6.65, "electron_affinity_hse06_eV": 3.09, "gap_at_face_eV": 1.3, "tensile_surface_stress_averaged_over_directions_N_per_m": 0.1, "outer_atoms_move_out_from_slab_middle_A": {"H": -0.4}, "moment_within_spheres_of_topmost_atoms_μB": {"Co": 2.38}, "their_moment_within_spheres_in_the_crystal_μB": {"Co": 2.46}}, "structure": {"cell": {"a": 7.373, "b": 8.242, "c": 10.074, "alpha": 71.74, "beta": 68.83, "gamma": 79.08}, "sites": [["Co", "2i", 0.1284, 0.1559, -0.0073], ["C", "2i", 0.0498, 0.8188, 0.3508], ["C", "2i", 0.1137, 0.7024, 0.4588], ["C", "2i", 0.1697, 0.5455, 0.8504], ["C", "2i", 0.2402, 0.5597, 0.426], ["C", "2i", 0.2376, 0.6666, 0.1767], ["C", "2i", 0.3068, 0.5457, 0.281], ["C", "2i", 0.405, 0.2926, 0.5122], ["C", "2i", 0.4779, 0.0499, 0.1418], ["O", "2i", 0.0313, 0.9094, 0.1147], ["O", "2i", 0.2856, 0.4456, 0.5387], ["N", "2i", 0.1083, 0.7972, 0.2134], ["N", "2i", 0.1567, 0.3983, 0.8777], ["N", "2i", 0.3794, 1.0422, 0.8831], ["H", "2i", 0.0637, 0.7184, 0.5696], ["H", "2i", 0.0503, 0.0694, 0.6337], ["H", "2i", 0.2777, 0.6639, 0.0629], ["H", "2i", 0.3415, 0.2277, 0.462], ["H", "2i", 0.4082, 0.4412, 0.2479], ["H", "2i", 0.4486, 0.6765, 0.5611], ["H", "2i", 0.4082, 0.2129, 0.6203], ["S", "2i", 0.1907, 0.7494, 0.8167], ["S", "2i", 0.2792, 0.1793, 0.1731]], "relaxed_in": "r²SCAN+rVV10", "starting_structure": "a measured one from the Crystallography Open Database", "slab": {"atoms": 276, "thickness_A": 23.4, "surface_cell": {"a": 10.11, "b": 14.47, "gamma": 108.8}}}, "ground_state": {"method": "r²SCAN+rVV10", "program": "dft", "energy_above_hull_meV_per_atom": 362, "magnetic_order": "antiferromagnetic"}, "notes_on_the_results": {"notes": ["Relaxing moves S atoms by up to 2.0 Å, so the values are of a face that has rearranged, and may no longer end as it was cut.", "The remaining notes are on the crystal's structure and ground state.", "The crystal's relaxation moved far from the starting structure.", "Its volume ends 6% smaller and its cell's a ends 6% shorter than in the measured structure from which it began. The calculation leaves out thermal and zero-point expansion."]}, "run_times": {"this_property": ["The learned potential PET-OMat, first guess at the structure, which DFT may not use (92 atoms): 29 s on 4 vCPUs (Intel Xeon).", "The learned potential PET-OMat, screening and relaxations of candidate slabs, 6 runs: from 7 s (at most 96 atoms) to 21 min (at most 200 atoms, 6 faces) on 16 vCPUs, summing to 49 min.", "r²SCAN+rVV10 relaxation in a fixed cell, 5 runs (4 k-points, spin-polarised, cell with vacuum): from 7.4 min (276 atoms, 12 steps) to 15 min (276 atoms, 9 steps) on 16 vCPUs, summing to 59 min.", "r²SCAN+rVV10 single point, 10 runs (spin-polarised): from 21 s (92 atoms, 16 k-points) to 5.1 min (276 atoms, 4 k-points, cell with vacuum) on 16 vCPUs, summing to 24 min.", "r²SCAN+rVV10 single point with band energies, 3 runs (spin-polarised): from 41 s (92 atoms, 8 k-points, bands at 1 k-point) to 14 min (276 atoms, 4 k-points, bands at 14 k-points, cell with vacuum) on 16 vCPUs, summing to 20 min.", "HSE06 single point with band energies (92 atoms, 8 k-points, bands at 1 k-point, spin-polarised): 2.1 min on 32 vCPUs (AMD EPYC).", "HSE06 single point, 2 runs (184 atoms, 2 k-points, spin-polarised, cell with vacuum): 6.2 to 17 min each on 16 vCPUs.", "Together these used 48 vCPU-hours.", "These runs were for 3 cuts of its faces together."]}}